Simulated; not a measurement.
{"material": "amorphous Zr₀.₈Be₀.₂O₁.₈ on GaN", "family": "amorphous insulators on GaN and silicon carbide", "design": {"channel": "GaN", "host": "Zr", "guest": "Be", "share": 0.2, "nitrogen": 0}, "what": "one periodic stack of amorphous Zr₀.₈Be₀.₂O₁.₈ and GaN(0001), with two interfaces", "formula": "Be8Ga120Zr32H18N120O81", "method": "Quenched from the melt with the learned potential PET-MAD, and partly relaxed in r²SCAN with the channel's inner planes held. The barriers use this stack's line-up, HSE06 edges for the channel, and dielectric-dependent PBE0 edges for the vibrating glass. The channel is two mirrored halves, whose backs are capped with hydrogen and face each other across a gap.", "check_against_measurements": {"summary": "Barriers for holes were compared with 18 photoemission values from three groups, mostly of simple oxides on GaN. A change of insulator within one group's values was 0.63 eV off, against 1.03 eV for predicting no change, but among the metal oxides alone it was hardly better than predicting no change. Barriers for electrons failed the same check (1.6 eV off, no better than no change), and oxynitrides, the interface's own dipole and the other properties are unchecked.", "properties": {"barrier for holes": {"bar": "missed, with an error in a change of 0.63 eV, where 0.5 was allowed and predicting no change gives 1.03", "least_change_taken_as_resolved": "0.65 eV"}}, "failed": {"barrier for electrons": "an error in a change of 1.63 eV, against a bar of 0.50 and 1.60 for predicting no change"}}, "known_limit": "Against 12 measured cases on GaN and SiC, ten of this method's conduction edges were within about 0.8 eV, as often high as low. MgO's was about 3 eV too low, and that of an oxide of Al and Ti 1.5 eV too high. So a change in the barrier for electrons between insulators was no better than predicting none.", "caveats": ["By our own rule, a cell is partly crystallised if its cations' strongest Bragg peak is over half a perfect crystal's. Glassy ones have 0.15 to 0.4 of it, and some lie between.", "The hybrid's gaps of these glasses can miss those of real films by about 2 eV either way. Silica's is 9.9 eV against a measured 8.9 (Afanas'ev and Stesmans, 2000), and MgO's barriers on GaN are 2.3 eV for holes and 0.1 for electrons, against a measured 1.2 and 2.8 (Supardan and colleagues, 2019)."], "against_photoemission": "This very pair wasn't compared. In the check's ZrO₂ on GaN, the insulator's conduction edge over the channel's valence edge is 0.32 eV below one group's measured value, and the barrier for holes is 0.75 eV above one group's measured value. This design may miss by another amount.", "quench_ps": 13.8, "partly_crystallised": false, "strongest_bragg_peak_of_the_cations": 0.241, "barriers_ev": {"electrons": 1.652, "holes": 0.833}, "r2scan_gap_at_one_k_point_ev": 2.297, "largest_force_left_ev_angstrom": 0.062, "structure_from_learned_potential": {"lattice_angstrom": [[9.567, 5.524, 0.0], [-9.567, 5.524, 0.0], [0.0, 0.0, 44.877]], "sites_fractional": [["Ga", 0.0025, 0.5006, 0.6231], ["Ga", 0.1673, 0.8337, 0.6267], ["Ga", 0.9994, 0.9972, 0.6297], ["Ga", 0.17, 0.3336, 0.6239], ["Ga", 0.339, 0.6667, 0.6235], ["Ga", 0.3383, 0.1684, 0.6273], ["Ga", 0.5059, 0.498, 0.6223], ["Ga", 0.6764, 0.8365, 0.627], ["Ga", 0.508, 0.0038, 0.6256], ["Ga", 0.6706, 0.3303, 0.6227], ["Ga", 0.8337, 0.6638, 0.6254], ["Ga", 0.838, 0.1714, 0.6261], ["N", 0.1723, 0.6701, 0.6112], ["N", 0.3366, 0.9997, 0.6128], ["N", 0.1683, 0.1636, 0.613], ["N", 0.3375, 0.4989, 0.6099], ["N", 0.5075, 0.8356, 0.6116], ["N", 0.5018, 0.3296, 0.6098], ["N", 0.6703, 0.6691, 0.6111], ["N", 0.8381, 0.0041, 0.6122], ["N", 0.6715, 0.1644, 0.6097], ["N", 0.8351, 0.4991, 0.6098], ["N", 0.0014, 0.833, 0.6118], ["N", 0.0042, 0.3341, 0.6102], ["Ga", 0.1676, 0.668, 0.5674], ["Ga", 0.3337, 1.0, 0.5684], ["Ga", 0.1664, 0.165, 0.5685], ["Ga", 0.3335, 0.4996, 0.5667], ["Ga", 0.502, 0.8344, 0.5678], ["Ga", 0.4995, 0.3318, 0.5668], ["Ga", 0.6678, 0.668, 0.5674], ["Ga", 0.8344, 0.0008, 0.5684], ["Ga", 0.6675, 0.1658, 0.5669], ["Ga", 0.8334, 0.5002, 0.5668], ["Ga", 0.0003, 0.8339, 0.5683], ["Ga", 0.9999, 0.3328, 0.567], ["N", 0.0, 0.5, 0.5531], ["N", 0.1667, 0.8333, 0.5531], ["N", 0.0, 0.0, 0.5531], ["N", 0.1667, 0.3333, 0.5531], ["N", 0.3333, 0.6667, 0.5531], ["N", 0.3333, 0.1667, 0.5531], ["N", 0.5, 0.5, 0.5531], ["N", 0.6667, 0.8333, 0.5531], ["N", 0.5, 0.0, 0.5531], ["N", 0.6667, 0.3333, 0.5531], ["N", 0.8333, 0.6667, 0.5531], ["N", 0.8333, 0.1667, 0.5531], ["Ga", 0.0, 0.5, 0.5095], ["Ga", 0.1667, 0.8333, 0.5095], ["Ga", 0.0, 0.0, 0.5095], ["Ga", 0.1667, 0.3333, 0.5095], ["Ga", 0.3333, 0.6667, 0.5095], ["Ga", 0.3333, 0.1667, 0.5095], ["Ga", 0.5, 0.5, 0.5095], ["Ga", 0.6667, 0.8333, 0.5095], ["Ga", 0.5, 0.0, 0.5095], ["Ga", 0.6667, 0.3333, 0.5095], ["Ga", 0.8333, 0.6667, 0.5095], ["Ga", 0.8333, 0.1667, 0.5095], ["N", 0.1667, 0.6667, 0.4952], ["N", 0.3333, 1.0, 0.4952], ["N", 0.1667, 0.1667, 0.4952], ["N", 0.3333, 0.5, 0.4952], ["N", 0.5, 0.8333, 0.4952], ["N", 0.5, 0.3333, 0.4952], ["N", 0.6667, 0.6667, 0.4952], ["N", 0.8333, 1.0, 0.4952], ["N", 0.6667, 0.1667, 0.4952], ["N", 0.8333, 0.5, 0.4952], ["N", 0.0, 0.8333, 0.4952], ["N", 1.0, 0.3333, 0.4952], ["Ga", 0.1667, 0.6667, 0.4516], ["Ga", 0.3333, 1.0, 0.4516], ["Ga", 0.1667, 0.1667, 0.4516], ["Ga", 0.3333, 0.5, 0.4516], ["Ga", 0.5, 0.8333, 0.4516], ["Ga", 0.5, 0.3333, 0.4516], ["Ga", 0.6667, 0.6667, 0.4516], ["Ga", 0.8333, 1.0, 0.4516], ["Ga", 0.6667, 0.1667, 0.4516], ["Ga", 0.8333, 0.5, 0.4516], ["Ga", 0.0, 0.8333, 0.4516], ["Ga", 1.0, 0.3333, 0.4516], ["N", 0.0, 0.5, 0.4373], ["N", 0.1667, 0.8333, 0.4373], ["N", 0.0, 0.0, 0.4373], ["N", 0.1667, 0.3333, 0.4373], ["N", 0.3333, 0.6667, 0.4373], ["N", 0.3333, 0.1667, 0.4373], ["N", 0.5, 0.5, 0.4373], ["N", 0.6667, 0.8333, 0.4373], ["N", 0.5, 0.0, 0.4373], ["N", 0.6667, 0.3333, 0.4373], ["N", 0.8333, 0.6667, 0.4373], ["N", 0.8333, 0.1667, 0.4373], ["Ga", 0.0, 0.5, 0.3937], ["Ga", 0.1667, 0.8333, 0.3937], ["Ga", 0.0, 0.0, 0.3937], ["Ga", 0.1667, 0.3333, 0.3937], ["Ga", 0.3333, 0.6667, 0.3937], ["Ga", 0.3333, 0.1667, 0.3937], ["Ga", 0.5, 0.5, 0.3937], ["Ga", 0.6667, 0.8333, 0.3937], ["Ga", 0.5, 0.0, 0.3937], ["Ga", 0.6667, 0.3333, 0.3937], ["Ga", 0.8333, 0.6667, 0.3937], ["Ga", 0.8333, 0.1667, 0.3937], ["N", 0.1667, 0.6667, 0.3795], ["N", 0.3333, 1.0, 0.3795], ["N", 0.1667, 0.1667, 0.3795], ["N", 0.3333, 0.5, 0.3795], ["N", 0.5, 0.8333, 0.3795], ["N", 0.5, 0.3333, 0.3795], ["N", 0.6667, 0.6667, 0.3795], ["N", 0.8333, 1.0, 0.3795], ["N", 0.6667, 0.1667, 0.3795], ["N", 0.8333, 0.5, 0.3795], ["N", 0.0, 0.8333, 0.3795], ["N", 1.0, 0.3333, 0.3795], ["H", 0.3333, 1.0, 0.3567], ["H", 0.1667, 0.1667, 0.3567], ["H", 0.3333, 0.5, 0.3567], ["H", 0.5, 0.8333, 0.3567], ["H", 0.6667, 0.6667, 0.3567], ["H", 0.6667, 0.1667, 0.3567], ["H", 0.8333, 0.5, 0.3567], ["H", 0.0, 0.8333, 0.3567], ["H", 1.0, 0.3333, 0.3567], ["Ga", 0.9887, 0.4944, 0.9989], ["Ga", 0.1611, 0.8288, 0.9993], ["Ga", 0.9947, 0.007, 0.0003], ["Ga", 0.1619, 0.3324, 1.0], ["Ga", 0.3243, 0.6651, 0.0003], ["Ga", 0.3263, 0.1661, 0.9988], ["Ga", 0.4982, 0.5058, 0.9985], ["Ga", 0.6657, 0.8336, 0.0028], ["Ga", 0.4969, 0.0029, 0.0055], ["Ga", 0.6601, 0.3437, 0.9982], ["Ga", 0.8291, 0.6682, 0.0004], ["Ga", 0.8291, 0.1691, 0.9974], ["N", 0.1581, 0.6616, 0.0142], ["N", 0.3276, 0.9975, 0.0138], ["N", 0.163, 0.1671, 0.0148], ["N", 0.3302, 0.5015, 0.0134], ["N", 0.4936, 0.8332, 0.0143], ["N", 0.4924, 0.3353, 0.0132], ["N", 0.6634, 0.6669, 0.0157], ["N", 0.8281, 0.0054, 0.0148], ["N", 0.663, 0.1737, 0.0123], ["N", 0.8285, 0.5011, 0.0145], ["N", 0.9979, 0.8381, 0.0134], ["N", 0.9935, 0.3314, 0.0137], ["Ga", 0.1651, 0.6655, 0.0577], ["Ga", 0.3311, 0.9997, 0.0581], ["Ga", 0.1663, 0.1667, 0.0578], ["Ga", 0.3334, 0.4998, 0.0574], ["Ga", 0.4989, 0.8321, 0.0586], ["Ga", 0.4992, 0.3339, 0.0571], ["Ga", 0.6663, 0.6658, 0.0584], ["Ga", 0.8336, 0.0016, 0.058], ["Ga", 0.6684, 0.1695, 0.0576], ["Ga", 0.8332, 0.5003, 0.0577], ["Ga", 0.9996, 0.834, 0.0573], ["Ga", 0.9993, 0.3331, 0.0573], ["N", 0.0, 0.5, 0.0721], ["N", 0.1667, 0.8333, 0.0721], ["N", 0.0, 0.0, 0.0721], ["N", 0.1667, 0.3333, 0.0721], ["N", 0.3333, 0.6667, 0.0721], ["N", 0.3333, 0.1667, 0.0721], ["N", 0.5, 0.5, 0.0721], ["N", 0.6667, 0.8333, 0.0721], ["N", 0.5, 0.0, 0.0721], ["N", 0.6667, 0.3333, 0.0721], ["N", 0.8333, 0.6667, 0.0721], ["N", 0.8333, 0.1667, 0.0721], ["Ga", 0.0, 0.5, 0.1157], ["Ga", 0.1667, 0.8333, 0.1157], ["Ga", 0.0, 0.0, 0.1157], ["Ga", 0.1667, 0.3333, 0.1157], ["Ga", 0.3333, 0.6667, 0.1157], ["Ga", 0.3333, 0.1667, 0.1157], ["Ga", 0.5, 0.5, 0.1157], ["Ga", 0.6667, 0.8333, 0.1157], ["Ga", 0.5, 0.0, 0.1157], ["Ga", 0.6667, 0.3333, 0.1157], ["Ga", 0.8333, 0.6667, 0.1157], ["Ga", 0.8333, 0.1667, 0.1157], ["N", 0.1667, 0.6667, 0.13], ["N", 0.3333, 1.0, 0.13], ["N", 0.1667, 0.1667, 0.13], ["N", 0.3333, 0.5, 0.13], ["N", 0.5, 0.8333, 0.13], ["N", 0.5, 0.3333, 0.13], ["N", 0.6667, 0.6667, 0.13], ["N", 0.8333, 1.0, 0.13], ["N", 0.6667, 0.1667, 0.13], ["N", 0.8333, 0.5, 0.13], ["N", 0.0, 0.8333, 0.13], ["N", 1.0, 0.3333, 0.13], ["Ga", 0.1667, 0.6667, 0.1736], ["Ga", 0.3333, 1.0, 0.1736], ["Ga", 0.1667, 0.1667, 0.1736], ["Ga", 0.3333, 0.5, 0.1736], ["Ga", 0.5, 0.8333, 0.1736], ["Ga", 0.5, 0.3333, 0.1736], ["Ga", 0.6667, 0.6667, 0.1736], ["Ga", 0.8333, 1.0, 0.1736], ["Ga", 0.6667, 0.1667, 0.1736], ["Ga", 0.8333, 0.5, 0.1736], ["Ga", 0.0, 0.8333, 0.1736], ["Ga", 1.0, 0.3333, 0.1736], ["N", 0.0, 0.5, 0.1879], ["N", 0.1667, 0.8333, 0.1879], ["N", 0.0, 0.0, 0.1879], ["N", 0.1667, 0.3333, 0.1879], ["N", 0.3333, 0.6667, 0.1879], ["N", 0.3333, 0.1667, 0.1879], ["N", 0.5, 0.5, 0.1879], ["N", 0.6667, 0.8333, 0.1879], ["N", 0.5, 0.0, 0.1879], ["N", 0.6667, 0.3333, 0.1879], ["N", 0.8333, 0.6667, 0.1879], ["N", 0.8333, 0.1667, 0.1879], ["Ga", 0.0, 0.5, 0.2315], ["Ga", 0.1667, 0.8333, 0.2315], ["Ga", 0.0, 0.0, 0.2315], ["Ga", 0.1667, 0.3333, 0.2315], ["Ga", 0.3333, 0.6667, 0.2315], ["Ga", 0.3333, 0.1667, 0.2315], ["Ga", 0.5, 0.5, 0.2315], ["Ga", 0.6667, 0.8333, 0.2315], ["Ga", 0.5, 0.0, 0.2315], ["Ga", 0.6667, 0.3333, 0.2315], ["Ga", 0.8333, 0.6667, 0.2315], ["Ga", 0.8333, 0.1667, 0.2315], ["N", 0.1667, 0.6667, 0.2458], ["N", 0.3333, 1.0, 0.2458], ["N", 0.1667, 0.1667, 0.2458], ["N", 0.3333, 0.5, 0.2458], ["N", 0.5, 0.8333, 0.2458], ["N", 0.5, 0.3333, 0.2458], ["N", 0.6667, 0.6667, 0.2458], ["N", 0.8333, 1.0, 0.2458], ["N", 0.6667, 0.1667, 0.2458], ["N", 0.8333, 0.5, 0.2458], ["N", 0.0, 0.8333, 0.2458], ["N", 1.0, 0.3333, 0.2458], ["H", 0.3333, 1.0, 0.2685], ["H", 0.1667, 0.1667, 0.2685], ["H", 0.3333, 0.5, 0.2685], ["H", 0.5, 0.8333, 0.2685], ["H", 0.6667, 0.6667, 0.2685], ["H", 0.6667, 0.1667, 0.2685], ["H", 0.8333, 0.5, 0.2685], ["H", 0.0, 0.8333, 0.2685], ["H", 1.0, 0.3333, 0.2685], ["Zr", 0.4855, 0.4378, 0.8793], ["Zr", 0.7993, 0.0901, 0.8563], ["O", 0.342, 0.8408, 0.7104], ["O", 0.504, 0.4704, 0.6635], ["O", 0.1802, 0.3638, 0.6654], ["O", 0.3848, 0.9833, 0.8923], ["O", 0.4324, 0.5828, 0.898], ["O", 0.8241, 0.6373, 0.6658], ["O", 0.1504, 0.3141, 0.96], ["O", 0.6733, 0.835, 0.774], ["O", 0.6683, 0.3878, 0.9574], ["Zr", 0.4915, 0.6947, 0.9357], ["O", 0.1857, 0.667, 0.8167], ["Zr", 0.8317, 0.6131, 0.8787], ["O", 0.433, 0.4037, 0.7198], ["O", 0.9646, 0.0025, 0.9591], ["Zr", 0.1224, 0.2781, 0.9186], ["O", 0.4459, 0.6671, 0.7185], ["O", 0.8486, 0.9125, 0.725], ["O", 0.4971, 0.5447, 0.7893], ["O", 0.0259, 0.6433, 0.8604], ["O", 0.537, 0.1112, 0.9359], ["Zr", 0.8753, 0.7899, 0.7616], ["O", 0.3541, 0.1713, 0.6691], ["O", 0.1521, 0.9751, 0.9078], ["Zr", 0.2952, 0.5889, 0.8667], ["O", 0.531, 0.5485, 0.9579], ["Be", 0.6728, 0.5413, 0.9446], ["Zr", 0.338, 0.4226, 0.7599], ["O", 0.6557, 0.8371, 0.9624], ["Zr", 0.4884, 0.7296, 0.7965], ["Zr", 0.3653, 0.4968, 0.6885], ["Zr", 0.0311, 0.9564, 0.8238], ["O", 0.6808, 0.3285, 0.7924], ["O", 0.7475, 0.3922, 0.713], ["Zr", 0.3614, 0.1302, 0.9184], ["O", 0.9891, 0.1197, 0.8407], ["O", 0.8032, 0.4093, 0.8946], ["Be", 0.5326, 0.0109, 0.9068], ["Zr", 0.9836, 0.8443, 0.9378], ["O", 0.9087, 0.2291, 0.7226], ["O", 0.3079, 0.1382, 0.9594], ["O", 0.3858, 0.281, 0.776], ["O", 0.6472, 0.5994, 0.8524], ["O", 0.5796, 0.8893, 0.914], ["O", 0.0433, 0.5396, 0.7178], ["Be", 0.758, 0.7592, 0.8395], ["O", 0.7661, 0.079, 0.7932], ["O", 0.526, 0.2791, 0.8916], ["O", 0.7614, 0.5585, 0.7647], ["O", 0.4495, 0.8886, 0.7865], ["Zr", 0.2494, 0.6545, 0.7316], ["O", 0.6815, 0.1324, 0.8906], ["Be", 0.7744, 0.9405, 0.8004], ["O", 0.5294, 0.005, 0.6673], ["Zr", 0.5953, 0.1068, 0.7909], ["Zr", 0.9802, 0.4926, 0.8317], ["O", 0.6516, 0.2957, 0.6626], ["O", 0.851, 0.2117, 0.6671], ["O", 0.2081, 0.4402, 0.7208], ["Zr", 0.5464, 0.3421, 0.6921], ["O", 0.6923, 0.8444, 0.6695], ["O", 0.924, 0.1333, 0.8996], ["O", 0.8067, 0.163, 0.9557], ["Zr", 0.1224, 0.6162, 0.9329], ["O", 0.1366, 0.7916, 0.959], ["O", 0.1533, 0.8325, 0.6692], ["O", 0.8342, 0.845, 0.913], ["O", 0.1621, 0.3202, 0.7833], ["O", 0.252, 0.0478, 0.7361], ["O", 0.3003, 0.5941, 0.7725], ["O", 0.8194, 0.6711, 0.9596], ["O", 0.1169, 0.4353, 0.8465], ["O", 0.0025, 0.6973, 0.911], ["O", 0.8514, 0.2828, 0.8443], ["O", 0.5027, 0.1579, 0.7118], ["Zr", 0.0286, 0.3708, 0.6916], ["O", 0.336, 0.4269, 0.8504], ["Zr", 0.7325, 0.2809, 0.9304], ["O", 0.6542, 0.9889, 0.7182], ["O", 0.7363, 0.8946, 0.8345], ["Zr", 0.6503, 0.5015, 0.8065], ["Be", 0.8465, 0.9085, 0.6882], ["O", 0.3174, 0.6665, 0.9576], ["Zr", 0.1626, 0.2925, 0.8261], ["O", 0.9886, 0.4733, 0.785], ["Be", 0.1522, 0.5951, 0.7852], ["Zr", 0.656, 0.2719, 0.8585], ["Zr", 0.7881, 0.984, 0.9303], ["Zr", 0.522, 0.8386, 0.6903], ["O", 0.7827, 0.4788, 0.8403], ["O", 0.3734, 0.6636, 0.6641], ["O", 0.9251, 0.983, 0.7848], ["Zr", 0.1808, 0.8418, 0.88], ["O", 0.961, 0.7429, 0.727], ["O", 0.009, 0.5097, 0.6639], ["O", 0.1395, 0.458, 0.9089], ["O", 0.1912, 0.91, 0.8381], ["O", 0.79, 0.7157, 0.8068], ["O", 0.3853, 0.0788, 0.791], ["Zr", 0.6954, 0.179, 0.6993], ["Be", 0.3375, 0.1349, 0.7626], ["Zr", 0.8147, 0.052, 0.7489], ["O", 0.1728, 0.7212, 0.7629], ["O", 0.7033, 0.1902, 0.7506], ["Zr", 0.9807, 0.6632, 0.6899], ["O", 0.9763, 0.9774, 0.6694], ["O", 0.9679, 0.4709, 0.9575], ["Zr", 0.3045, 0.0044, 0.6986], ["O", 0.4393, 0.7147, 0.8389], ["O", 0.2225, 0.1466, 0.8227], ["O", 0.6659, 0.5483, 0.9089], ["O", 0.2544, 0.714, 0.8953], ["O", 0.602, 0.0922, 0.8356], ["Be", 0.3787, 0.2104, 0.8102], ["O", 0.5059, 0.3166, 0.8338], ["Zr", 0.8162, 0.4105, 0.7568], ["O", 0.9136, 0.8122, 0.8565], ["O", 0.062, 0.8598, 0.787], ["O", 0.2977, 0.2808, 0.9042], ["Zr", 0.2443, 0.8592, 0.7975]]}, "structure_after_r2scan": {"lattice_angstrom": [[9.567, 5.524, 0.0], [-9.567, 5.524, 0.0], [0.0, 0.0, 44.877]], "sites_fractional": [["Ga", 0.0024, 0.5005, 0.6233], ["Ga", 0.1671, 0.8337, 0.6271], ["Ga", 0.9992, 0.9971, 0.6295], ["Ga", 0.17, 0.3336, 0.624], ["Ga", 0.3395, 0.6668, 0.6236], ["Ga", 0.3379, 0.1678, 0.6276], ["Ga", 0.5059, 0.4977, 0.6226], ["Ga", 0.6763, 0.8365, 0.6271], ["Ga", 0.508, 0.0034, 0.6256], ["Ga", 0.6702, 0.33, 0.623], ["Ga", 0.834, 0.6637, 0.6255], ["Ga", 0.8379, 0.1714, 0.6261], ["N", 0.1726, 0.6702, 0.6114], ["N", 0.3365, 0.9996, 0.6129], ["N", 0.1686, 0.164, 0.6131], ["N", 0.3378, 0.4989, 0.61], ["N", 0.5078, 0.8356, 0.6116], ["N", 0.5016, 0.3293, 0.61], ["N", 0.6703, 0.6689, 0.6112], ["N", 0.8378, 0.0041, 0.6121], ["N", 0.6714, 0.1647, 0.6098], ["N", 0.8349, 0.4987, 0.6099], ["N", 0.0016, 0.8329, 0.6119], ["N", 0.0044, 0.3343, 0.6103], ["Ga", 0.1676, 0.6681, 0.5676], ["Ga", 0.3336, 0.9999, 0.5685], ["Ga", 0.1665, 0.1651, 0.5686], ["Ga", 0.3336, 0.4996, 0.5668], ["Ga", 0.5021, 0.8344, 0.5679], ["Ga", 0.4995, 0.3318, 0.567], ["Ga", 0.6678, 0.668, 0.5675], ["Ga", 0.8343, 0.0008, 0.5685], ["Ga", 0.6675, 0.1659, 0.567], ["Ga", 0.8333, 0.5002, 0.5669], ["Ga", 0.0003, 0.8339, 0.5684], ["Ga", 0.0, 0.3329, 0.5671], ["N", 0.0, 0.5, 0.5531], ["N", 0.1667, 0.8333, 0.5531], ["N", 0.0, 0.0, 0.5531], ["N", 0.1667, 0.3333, 0.5531], ["N", 0.3333, 0.6667, 0.5531], ["N", 0.3333, 0.1667, 0.5531], ["N", 0.5, 0.5, 0.5531], ["N", 0.6667, 0.8333, 0.5531], ["N", 0.5, 0.0, 0.5531], ["N", 0.6667, 0.3333, 0.5531], ["N", 0.8333, 0.6667, 0.5531], ["N", 0.8333, 0.1667, 0.5531], ["Ga", 0.0, 0.5, 0.5095], ["Ga", 0.1667, 0.8333, 0.5095], ["Ga", 0.0, 0.0, 0.5095], ["Ga", 0.1667, 0.3333, 0.5095], ["Ga", 0.3333, 0.6667, 0.5095], ["Ga", 0.3333, 0.1667, 0.5095], ["Ga", 0.5, 0.5, 0.5095], ["Ga", 0.6667, 0.8333, 0.5095], ["Ga", 0.5, 0.0, 0.5095], ["Ga", 0.6667, 0.3333, 0.5095], ["Ga", 0.8333, 0.6667, 0.5095], ["Ga", 0.8333, 0.1667, 0.5095], ["N", 0.1667, 0.6667, 0.4952], ["N", 0.3333, 1.0, 0.4952], ["N", 0.1667, 0.1667, 0.4952], ["N", 0.3333, 0.5, 0.4952], ["N", 0.5, 0.8333, 0.4952], ["N", 0.5, 0.3333, 0.4952], ["N", 0.6667, 0.6667, 0.4952], ["N", 0.8333, 1.0, 0.4952], ["N", 0.6667, 0.1667, 0.4952], ["N", 0.8333, 0.5, 0.4952], ["N", 0.0, 0.8333, 0.4952], ["N", 1.0, 0.3333, 0.4952], ["Ga", 0.1667, 0.6667, 0.4516], ["Ga", 0.3333, 1.0, 0.4516], ["Ga", 0.1667, 0.1667, 0.4516], ["Ga", 0.3333, 0.5, 0.4516], ["Ga", 0.5, 0.8333, 0.4516], ["Ga", 0.5, 0.3333, 0.4516], ["Ga", 0.6667, 0.6667, 0.4516], ["Ga", 0.8333, 1.0, 0.4516], ["Ga", 0.6667, 0.1667, 0.4516], ["Ga", 0.8333, 0.5, 0.4516], ["Ga", 0.0, 0.8333, 0.4516], ["Ga", 1.0, 0.3333, 0.4516], ["N", 0.0, 0.5, 0.4373], ["N", 0.1667, 0.8333, 0.4373], ["N", 0.0, 0.0, 0.4373], ["N", 0.1667, 0.3333, 0.4373], ["N", 0.3333, 0.6667, 0.4373], ["N", 0.3333, 0.1667, 0.4373], ["N", 0.5, 0.5, 0.4373], ["N", 0.6667, 0.8333, 0.4373], ["N", 0.5, 0.0, 0.4373], ["N", 0.6667, 0.3333, 0.4373], ["N", 0.8333, 0.6667, 0.4373], ["N", 0.8333, 0.1667, 0.4373], ["Ga", 0.0, 0.5, 0.3937], ["Ga", 0.1667, 0.8333, 0.3937], ["Ga", 0.0, 0.0, 0.3937], ["Ga", 0.1667, 0.3333, 0.3937], ["Ga", 0.3333, 0.6667, 0.3937], ["Ga", 0.3333, 0.1667, 0.3937], ["Ga", 0.5, 0.5, 0.3937], ["Ga", 0.6667, 0.8333, 0.3937], ["Ga", 0.5, 0.0, 0.3937], ["Ga", 0.6667, 0.3333, 0.3937], ["Ga", 0.8333, 0.6667, 0.3937], ["Ga", 0.8333, 0.1667, 0.3937], ["N", 0.1667, 0.6667, 0.3795], ["N", 0.3333, 1.0, 0.3795], ["N", 0.1667, 0.1667, 0.3795], ["N", 0.3333, 0.5, 0.3795], ["N", 0.5, 0.8333, 0.3795], ["N", 0.5, 0.3333, 0.3795], ["N", 0.6667, 0.6667, 0.3795], ["N", 0.8333, 1.0, 0.3795], ["N", 0.6667, 0.1667, 0.3795], ["N", 0.8333, 0.5, 0.3795], ["N", 0.0, 0.8333, 0.3795], ["N", 1.0, 0.3333, 0.3795], ["H", 0.3333, 1.0, 0.3567], ["H", 0.1667, 0.1667, 0.3567], ["H", 0.3333, 0.5, 0.3567], ["H", 0.5, 0.8333, 0.3567], ["H", 0.6667, 0.6667, 0.3567], ["H", 0.6667, 0.1667, 0.3567], ["H", 0.8333, 0.5, 0.3567], ["H", 0.0, 0.8333, 0.3567], ["H", 1.0, 0.3333, 0.3567], ["Ga", 0.9901, 0.4938, 0.9988], ["Ga", 0.163, 0.8283, 0.9994], ["Ga", 0.9962, 0.0059, 0.0003], ["Ga", 0.1628, 0.3314, 0.9999], ["Ga", 0.326, 0.6646, 0.0], ["Ga", 0.3272, 0.1651, 0.9991], ["Ga", 0.4994, 0.5048, 0.9985], ["Ga", 0.6666, 0.8329, 0.0026], ["Ga", 0.4984, 0.0033, 0.0039], ["Ga", 0.6614, 0.3425, 0.9981], ["Ga", 0.8301, 0.6673, 0.0004], ["Ga", 0.8306, 0.1682, 0.9972], ["N", 0.1597, 0.6606, 0.0142], ["N", 0.3294, 0.9969, 0.014], ["N", 0.164, 0.1665, 0.0149], ["N", 0.3313, 0.5009, 0.0134], ["N", 0.4948, 0.8335, 0.014], ["N", 0.4938, 0.3346, 0.0132], ["N", 0.6646, 0.6664, 0.0157], ["N", 0.8294, 0.0046, 0.0147], ["N", 0.6645, 0.173, 0.0123], ["N", 0.8298, 0.5004, 0.0145], ["N", 0.9991, 0.837, 0.0135], ["N", 0.9948, 0.3308, 0.0138], ["Ga", 0.1652, 0.6653, 0.0576], ["Ga", 0.3317, 0.9996, 0.058], ["Ga", 0.1664, 0.1667, 0.0578], ["Ga", 0.3334, 0.4997, 0.0572], ["Ga", 0.4989, 0.8325, 0.0582], ["Ga", 0.4993, 0.3339, 0.057], ["Ga", 0.6665, 0.6658, 0.0583], ["Ga", 0.8337, 0.0016, 0.0579], ["Ga", 0.6682, 0.1692, 0.0574], ["Ga", 0.8333, 0.5002, 0.0576], ["Ga", 0.9997, 0.8339, 0.0573], ["Ga", 0.9993, 0.333, 0.0572], ["N", 0.0, 0.5, 0.0721], ["N", 0.1667, 0.8333, 0.0721], ["N", 0.0, 0.0, 0.0721], ["N", 0.1667, 0.3333, 0.0721], ["N", 0.3333, 0.6667, 0.0721], ["N", 0.3333, 0.1667, 0.0721], ["N", 0.5, 0.5, 0.0721], ["N", 0.6667, 0.8333, 0.0721], ["N", 0.5, 0.0, 0.0721], ["N", 0.6667, 0.3333, 0.0721], ["N", 0.8333, 0.6667, 0.0721], ["N", 0.8333, 0.1667, 0.0721], ["Ga", 0.0, 0.5, 0.1157], ["Ga", 0.1667, 0.8333, 0.1157], ["Ga", 0.0, 0.0, 0.1157], ["Ga", 0.1667, 0.3333, 0.1157], ["Ga", 0.3333, 0.6667, 0.1157], ["Ga", 0.3333, 0.1667, 0.1157], ["Ga", 0.5, 0.5, 0.1157], ["Ga", 0.6667, 0.8333, 0.1157], ["Ga", 0.5, 0.0, 0.1157], ["Ga", 0.6667, 0.3333, 0.1157], ["Ga", 0.8333, 0.6667, 0.1157], ["Ga", 0.8333, 0.1667, 0.1157], ["N", 0.1667, 0.6667, 0.13], ["N", 0.3333, 1.0, 0.13], ["N", 0.1667, 0.1667, 0.13], ["N", 0.3333, 0.5, 0.13], ["N", 0.5, 0.8333, 0.13], ["N", 0.5, 0.3333, 0.13], ["N", 0.6667, 0.6667, 0.13], ["N", 0.8333, 1.0, 0.13], ["N", 0.6667, 0.1667, 0.13], ["N", 0.8333, 0.5, 0.13], ["N", 0.0, 0.8333, 0.13], ["N", 1.0, 0.3333, 0.13], ["Ga", 0.1667, 0.6667, 0.1736], ["Ga", 0.3333, 1.0, 0.1736], ["Ga", 0.1667, 0.1667, 0.1736], ["Ga", 0.3333, 0.5, 0.1736], ["Ga", 0.5, 0.8333, 0.1736], ["Ga", 0.5, 0.3333, 0.1736], ["Ga", 0.6667, 0.6667, 0.1736], ["Ga", 0.8333, 1.0, 0.1736], ["Ga", 0.6667, 0.1667, 0.1736], ["Ga", 0.8333, 0.5, 0.1736], ["Ga", 0.0, 0.8333, 0.1736], ["Ga", 1.0, 0.3333, 0.1736], ["N", 0.0, 0.5, 0.1879], ["N", 0.1667, 0.8333, 0.1879], ["N", 0.0, 0.0, 0.1879], ["N", 0.1667, 0.3333, 0.1879], ["N", 0.3333, 0.6667, 0.1879], ["N", 0.3333, 0.1667, 0.1879], ["N", 0.5, 0.5, 0.1879], ["N", 0.6667, 0.8333, 0.1879], ["N", 0.5, 0.0, 0.1879], ["N", 0.6667, 0.3333, 0.1879], ["N", 0.8333, 0.6667, 0.1879], ["N", 0.8333, 0.1667, 0.1879], ["Ga", 0.0, 0.5, 0.2315], ["Ga", 0.1667, 0.8333, 0.2315], ["Ga", 0.0, 0.0, 0.2315], ["Ga", 0.1667, 0.3333, 0.2315], ["Ga", 0.3333, 0.6667, 0.2315], ["Ga", 0.3333, 0.1667, 0.2315], ["Ga", 0.5, 0.5, 0.2315], ["Ga", 0.6667, 0.8333, 0.2315], ["Ga", 0.5, 0.0, 0.2315], ["Ga", 0.6667, 0.3333, 0.2315], ["Ga", 0.8333, 0.6667, 0.2315], ["Ga", 0.8333, 0.1667, 0.2315], ["N", 0.1667, 0.6667, 0.2458], ["N", 0.3333, 1.0, 0.2458], ["N", 0.1667, 0.1667, 0.2458], ["N", 0.3333, 0.5, 0.2458], ["N", 0.5, 0.8333, 0.2458], ["N", 0.5, 0.3333, 0.2458], ["N", 0.6667, 0.6667, 0.2458], ["N", 0.8333, 1.0, 0.2458], ["N", 0.6667, 0.1667, 0.2458], ["N", 0.8333, 0.5, 0.2458], ["N", 0.0, 0.8333, 0.2458], ["N", 1.0, 0.3333, 0.2458], ["H", 0.3333, 1.0, 0.2685], ["H", 0.1667, 0.1667, 0.2685], ["H", 0.3333, 0.5, 0.2685], ["H", 0.5, 0.8333, 0.2685], ["H", 0.6667, 0.6667, 0.2685], ["H", 0.6667, 0.1667, 0.2685], ["H", 0.8333, 0.5, 0.2685], ["H", 0.0, 0.8333, 0.2685], ["H", 1.0, 0.3333, 0.2685], ["Zr", 0.4851, 0.4325, 0.8794], ["Zr", 0.7963, 0.0882, 0.8559], ["O", 0.3437, 0.8422, 0.7107], ["O", 0.503, 0.4696, 0.6638], ["O", 0.1801, 0.365, 0.6654], ["O", 0.3875, 0.9797, 0.8926], ["O", 0.4345, 0.5796, 0.8981], ["O", 0.8244, 0.638, 0.6659], ["O", 0.1518, 0.3096, 0.9601], ["O", 0.6738, 0.8349, 0.7736], ["O", 0.6683, 0.3833, 0.9573], ["Zr", 0.4939, 0.6918, 0.9355], ["O", 0.1825, 0.6686, 0.8165], ["Zr", 0.8322, 0.6135, 0.8791], ["O", 0.4323, 0.4038, 0.7199], ["O", 0.9668, 0.9983, 0.9593], ["Zr", 0.1239, 0.2737, 0.9186], ["O", 0.4465, 0.6676, 0.7187], ["O", 0.8498, 0.9145, 0.7249], ["O", 0.4962, 0.5459, 0.7898], ["O", 0.0258, 0.6426, 0.8607], ["O", 0.5374, 0.1033, 0.937], ["Zr", 0.8729, 0.788, 0.7619], ["O", 0.3524, 0.1695, 0.6693], ["O", 0.1543, 0.9718, 0.9081], ["Zr", 0.2958, 0.5845, 0.8669], ["O", 0.5323, 0.5456, 0.958], ["Be", 0.6743, 0.5374, 0.9447], ["Zr", 0.3378, 0.4229, 0.7601], ["O", 0.6571, 0.8345, 0.9624], ["Zr", 0.4898, 0.7311, 0.7966], ["Zr", 0.3652, 0.4974, 0.6886], ["Zr", 0.0288, 0.9549, 0.8241], ["O", 0.6821, 0.3282, 0.7935], ["O", 0.7467, 0.3924, 0.7133], ["Zr", 0.364, 0.1258, 0.919], ["O", 0.9865, 0.1178, 0.8409], ["O", 0.8061, 0.4082, 0.8952], ["Be", 0.5351, 0.0067, 0.9074], ["Zr", 0.9879, 0.8413, 0.9381], ["O", 0.9064, 0.23, 0.7226], ["O", 0.3085, 0.1324, 0.9599], ["O", 0.3886, 0.2838, 0.777], ["O", 0.6461, 0.5976, 0.8528], ["O", 0.5847, 0.8865, 0.9136], ["O", 0.0432, 0.5394, 0.7181], ["Be", 0.7556, 0.7567, 0.8395], ["O", 0.7649, 0.0775, 0.7933], ["O", 0.5296, 0.2757, 0.8925], ["O", 0.7579, 0.556, 0.7652], ["O", 0.4493, 0.8894, 0.7867], ["Zr", 0.2496, 0.6553, 0.7318], ["O", 0.6825, 0.1315, 0.8911], ["Be", 0.7736, 0.9396, 0.8002], ["O", 0.5303, 0.0043, 0.6671], ["Zr", 0.5947, 0.1067, 0.7911], ["Zr", 0.9797, 0.4933, 0.8315], ["O", 0.6515, 0.2964, 0.6629], ["O", 0.8511, 0.2123, 0.667], ["O", 0.2087, 0.4409, 0.7209], ["Zr", 0.5463, 0.3425, 0.6925], ["O", 0.6924, 0.8445, 0.6695], ["O", 0.9256, 0.1306, 0.9], ["O", 0.8091, 0.1598, 0.9557], ["Zr", 0.1242, 0.6134, 0.9326], ["O", 0.1386, 0.7889, 0.9594], ["O", 0.1524, 0.8321, 0.6696], ["O", 0.8373, 0.8403, 0.9134], ["O", 0.1626, 0.3203, 0.7833], ["O", 0.2545, 0.0493, 0.7371], ["O", 0.3002, 0.5952, 0.7726], ["O", 0.8215, 0.6671, 0.9597], ["O", 0.118, 0.4371, 0.8459], ["O", 0.0048, 0.6951, 0.9111], ["O", 0.8527, 0.2829, 0.845], ["O", 0.5028, 0.1579, 0.7118], ["Zr", 0.0286, 0.371, 0.6919], ["O", 0.3312, 0.4197, 0.8516], ["Zr", 0.7334, 0.277, 0.9301], ["O", 0.6559, 0.9903, 0.718], ["O", 0.7325, 0.8914, 0.8342], ["Zr", 0.6481, 0.5003, 0.807], ["Be", 0.8466, 0.9106, 0.6882], ["O", 0.3197, 0.6631, 0.9575], ["Zr", 0.1594, 0.2905, 0.8262], ["O", 0.9883, 0.4748, 0.785], ["Be", 0.1521, 0.5972, 0.7852], ["Zr", 0.6576, 0.2712, 0.8588], ["Zr", 0.7923, 0.9802, 0.9303], ["Zr", 0.5228, 0.8392, 0.6906], ["O", 0.7826, 0.4786, 0.841], ["O", 0.3757, 0.6645, 0.6641], ["O", 0.9245, 0.9819, 0.7852], ["Zr", 0.1832, 0.8403, 0.8799], ["O", 0.9575, 0.7398, 0.7273], ["O", 0.0084, 0.5096, 0.664], ["O", 0.1414, 0.454, 0.9091], ["O", 0.1906, 0.91, 0.8385], ["O", 0.7878, 0.7138, 0.807], ["O", 0.3859, 0.0805, 0.792], ["Zr", 0.6957, 0.1796, 0.6992], ["Be", 0.3384, 0.137, 0.7636], ["Zr", 0.8147, 0.0517, 0.749], ["O", 0.174, 0.7231, 0.7628], ["O", 0.7006, 0.1897, 0.751], ["Zr", 0.9795, 0.662, 0.6902], ["O", 0.9761, 0.9798, 0.6692], ["O", 0.9708, 0.4693, 0.9576], ["Zr", 0.3042, 0.0046, 0.6993], ["O", 0.4361, 0.7105, 0.8388], ["O", 0.2205, 0.1459, 0.8226], ["O", 0.666, 0.5446, 0.9091], ["O", 0.2549, 0.7101, 0.8953], ["O", 0.604, 0.0918, 0.8361], ["Be", 0.3784, 0.2106, 0.8111], ["O", 0.5046, 0.3154, 0.8349], ["Zr", 0.8147, 0.4099, 0.7572], ["O", 0.9104, 0.8102, 0.8565], ["O", 0.0596, 0.8579, 0.7874], ["O", 0.3008, 0.2767, 0.905], ["Zr", 0.2429, 0.8599, 0.7974]]}, "definitions": "The barrier for holes is the channel's valence edge less the insulator's, and that for electrons is the insulator's conduction edge less the channel's. By our own rule, the glass's valence edge passes over one filled level for every 20 anions, which in oxides usually puts it 0.2 to 0.7 eV under the highest, and with nitrogen can put it further. Its conduction edge passes over up to as many empty levels that are spread over fewer than ten atoms.", "run_times": ["r²SCAN and HSE06 on the channel's crystal (4 atoms): 11 s on 16 vCPUs (Intel Xeon).", "melt, quench and vibrations of the glass with PET-MAD, 6 runs (98 atoms): 1,507 to 1,770 s each on 4 vCPUs (AMD EPYC).", "r²SCAN relaxation of the glass in the DFT code, 6 runs (98 atoms): 100 to 441 s each on 16 vCPUs (AMD EPYC, Intel Xeon).", "levels of the glass in the DFT code, once with HSE06 and twice with dielectric-dependent PBE0, 6 runs (98 atoms): 173 to 365 s each on 16 vCPUs (AMD EPYC, Intel Xeon).", "melt and quench of the insulator on the channel with PET-MAD, 10 runs (289 atoms): 825 to 2,373 s each on 16 vCPUs (AMD EPYC, Intel Xeon).", "r²SCAN relaxation of the stack in the DFT code, 10 runs (379 atoms): 349 to 1,138 s each on 16 vCPUs (AMD EPYC, Intel Xeon)."]}